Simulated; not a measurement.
{"formula": "Zr2TaRh3", "space_group": "Immm", "property": "plasma frequency and Fermi velocity", "method": {"name": "r²SCAN", "program": "The DFT code and BoltzTraP2 26.3.1", "known_error": "In our tests on 28 metals, its plasma frequencies missed the measured ones by 13% in the median and were mostly too high, most of all in the magnets Fe and FeSn, at 1.7 and 2.6 times the measured."}, "notes": ["BoltzTraP2 interpolated the bands from 312 irreducible k-points. The sums over the Fermi surface are at 300 K, without spin–orbit coupling. The plasma frequency is Drude's, unscreened. All electrons are taken to have one mean free path λ, which isn't calculated. Correlations that make electrons heavier are left out."], "structure": {"cell": {"a": 3.296, "b": 4.295, "c": 14.898}, "sites": [["Zr", "4i", 0, 0, 0.3243], ["Ta", "2b", 0, 0.5, 0.5], ["Rh", "2d", 0.5, 0, 0.5], ["Rh", "4i", 0, 0, 0.1379]], "relaxed_in": "r²SCAN", "starting_structure": "a calculated one from the Alexandria database"}, "values": {"plasma_frequency_eV": 3.57, "rms_fermi_velocity_1e5_m_per_s": 4.65, "resistivity_times_mean_free_path_1e-16_ohm_m2": 18.7, "lowest_plasma_frequency_eV": 2.11, "highest_plasma_frequency_eV": 4.65, "resistivity_times_mean_free_path_along_best_axis_1e-16_ohm_m2": 11.3, "resistivity_times_mean_free_path_along_worst_axis_1e-16_ohm_m2": 48.9}, "ground_state": {"method": "r²SCAN", "program": "dft", "energy_above_hull_meV_per_atom": 12, "magnetic_order": "none"}, "notes_on_the_results": {"notes": ["The plasma frequency is 4.65 eV along a, 3.49 along b and 2.11 along c, with a root mean square of 3.57. On their own k-mesh, these sums have 0.40 states per eV and atom at the Fermi level.", "The resistivity times λ is 11.3 × 10⁻¹⁶ Ω m² along a, 19.6 along b and 48.9 along c, with a harmonic mean of 18.7."]}, "run_times": {"this_property": ["r²SCAN single point with band energies (6 atoms, 405 k-points, bands at 142 k-points): 16 s on 4 vCPUs (AMD EPYC).", "r²SCAN single point with band energies, 2 runs (6 atoms, 405 k-points): 8 s (bands at 312 k-points) and 12 s (bands at 320 k-points) on 16 vCPUs (AMD EPYC).", "BoltzTraP2, band interpolation and Boltzmann transport, 2 runs (6 atoms, 5 bands): 4 s (312 irreducible k-points) and 7 s (142 irreducible k-points) on 4 vCPUs (AMD EPYC).", "Together these used 7.1 vCPU-minutes."]}}